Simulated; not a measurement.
{"formula": "PbO", "space_group": "Pbcm", "property": "surface energy and band edges", "of": {"face": "(2 0 1)", "termination": "Pb, with half a plane of O at 0.49 Å and Pb at 1.25 Å beneath it as cut"}, "method": {"name": "r²SCAN+rVV10 on a slab, with HSE06 for the band edges that are marked so", "program": "dft", "known_error": "In our tests on ten faces, ionisation energies were on average 0.4 eV off in HSE06 and 0.8 in r²SCAN, and up to 1.1 and 1.7 too low (MgO), and seven faces' affinities 0.3 and 0.4 eV off on average, and up to 0.9 and 1.2; the surface energy is untested."}, "notes": ["Layers, chains or molecules can stay where the learned potential left them, with forces under the limit, so the outer atoms' moves are unsure.", "The cut isn't flat, but goes round some atoms.", "The cut breaks 6.5 Pb–O (2.46 Å) bonds per nm², for the two new faces together.", "The slab is bare and stoichiometric. A learned potential (PET-OMat) chose its cut and starting positions, from which r²SCAN+rVV10 relaxed it, with its middle held. A reconstruction may have been missed.", "The remaining notes are on the crystal's structure and ground state.", "The gap in r²SCAN+rVV10 is typically 20 to 30% too narrow, by our tests.", "With spin–orbit coupling a gap in r²SCAN+rVV10 is usually too narrow, so it needn't be nearer the real one than the gap without."], "values": {"surface_energy_J_per_m2": 0.4, "ionisation_energy_eV": 5.2, "electron_affinity_eV": 2.77, "ionisation_energy_hse06_eV": 5.51, "electron_affinity_hse06_eV": 2.55, "gap_at_face_eV": 2.43, "tensile_surface_stress_averaged_over_directions_N_per_m": 0.1, "outer_atoms_move_out_from_slab_middle_A": {"Pb": -0.12}}, "structure": {"cell": {"a": 5.93, "b": 5.509, "c": 4.706}, "sites": [["Pb", "4d", 0.2298, 0.0109, 0.25], ["O", "4d", 0.1329, 0.407, 0.25]], "relaxed_in": "r²SCAN+rVV10", "starting_structure": "a measured one from the Crystallography Open Database", "slab": {"atoms": 56, "thickness_A": 17.6, "surface_cell": {"a": 5.51, "b": 11.12, "gamma": 90.0}}}, "ground_state": {"method": "r²SCAN+rVV10", "program": "dft", "energy_above_hull_meV_per_atom": 0, "magnetic_order": "none"}, "notes_on_the_results": {"notes": ["The values leave out spin–orbit coupling, which takes the crystal's gap from 2.43 to 2.31 eV, and can move both band edges."]}, "run_times": {"this_property": ["The learned potential PET-OMat, first guess at the structure, which DFT may not use (8 atoms): 7 s on 4 vCPUs (AMD EPYC).", "The learned potential PET-OMat, screening and relaxations of candidate slabs, 2 runs (at most 128 atoms): 87 s (1 face) and 2.8 min (13 faces) on 16 vCPUs (AMD EPYC).", "r²SCAN+rVV10 relaxation in a fixed cell, 4 runs (cell with vacuum): from 8 s (24 atoms, 12 k-points, 4 steps) to 23 s (56 atoms, 6 k-points, 4 steps) on 16 vCPUs (AMD EPYC), summing to 58 s.", "r²SCAN+rVV10 single point, 4 runs: from 7 s (8 atoms, 100 k-points) to 16 s (24 atoms, 20 k-points, cell with vacuum) on 4 vCPUs (AMD EPYC), summing to 45 s.", "r²SCAN+rVV10 single point, 4 runs (cell with vacuum): from 12 s (32 atoms, 20 k-points) to 25 s (56 atoms, 8 k-points) on 16 vCPUs (AMD EPYC), summing to 66 s.", "r²SCAN+rVV10 single point with band energies, 2 runs (cell with vacuum): 24 s (32 atoms, 20 k-points, bands at 28 k-points) and 60 s (56 atoms, 8 k-points, bands at 22 k-points) on 16 vCPUs (AMD EPYC).", "r²SCAN+rVV10 single point with band energies, 2 runs (8 atoms, bands at 1 k-point): 4 s (54 k-points) and 5 s (64 k-points) on 4 vCPUs (AMD EPYC).", "HSE06 single point with band energies (8 atoms, 64 k-points, bands at 5 k-points): 12 s on 16 vCPUs (AMD EPYC).", "HSE06 single point, 2 runs (cell with vacuum): 85 s (24 atoms, 9 k-points) and 17 min (40 atoms, 6 k-points) on 16 vCPUs (AMD EPYC).", "Together these used 7.2 vCPU-hours.", "These runs were for 2 cuts of its faces together."]}}